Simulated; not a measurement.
{"formula": "CrFe14Ir", "space_group": "Cmmm", "property": "Mössbauer parameters", "of": {"nucleus": "193Ir"}, "method": {"name": "r²SCAN", "program": "dft", "known_error": "These runs use the DFT code's usual PAW data, as the ground state did."}, "notes": ["The hyperfine field rests on the calculated magnetic order, leaves out its orbital and dipolar parts, which can be as large, and isn't given as a value. It has hardly been tested at this nucleus, and may be several times off.", "Spin–orbit coupling is left out, which can move the gradients at and beside Ir. In our tests it moved some heavy elements' by next to nothing, and Bi's in Bi₂Se₃ by over half.", "The gradients are those of the magnetic state, whose order, uneven filling of the orbitals or slight distortion can give a site a gradient or an asymmetry that the structure's symmetry forbids.", "The remaining notes are on the crystal's structure and ground state.", "r²SCAN puts the magnetic metals Cr, Fe and Co too low in energy beside many of their compounds, so one that has been made can seem unstable, most of all where that element is among its competing phases.", "The magnetic orders were compared without spin–orbit coupling, which is strong on Ir, and can change which is lowest.", "r²SCAN can give a metal moments that are too large, or that the real one lacks, and can choose the wrong order."], "values": {"sites": {"Ir": {"isomer_shift_mm_per_s": 1.17, "quadrupole_splitting_mm_per_s": 2.54, "Vzz_1e21_V_per_m2": 16.3, "asymmetry": 0.24, "Vzz_axis": "along a", "contact_hyperfine_field_T": null}}}, "structure": {"cell": {"a": 5.723, "b": 8.253, "c": 8.155}, "sites": [["Cr", "2a", 0, 0, 0], ["Fe", "2c", 0.5, 0, 0.5], ["Fe", "2d", 0, 0, 0.5], ["Fe", "4e", 0.25, 0.25, 0], ["Fe", "4f", 0.25, 0.25, 0.5], ["Fe", "8n", 0, 0.2498, 0.251], ["Fe", "8o", 0.2498, 0, 0.2574], ["Ir", "2b", 0.5, 0, 0]], "relaxed_in": "r²SCAN", "starting_structure": "a calculated one from the Alexandria database"}, "ground_state": {"method": "r²SCAN", "program": "dft", "energy_above_hull_meV_per_atom": 14, "magnetic_order": "ferrimagnetic"}, "notes_on_the_results": {"notes": ["The parameters are for atoms at rest. Velocities are for the γ ray of 73 keV. The splitting has the sign of eQVzz, for the ground level's tabulated quadrupole moment Q of +751 mb (Stone, IAEA, INDC(NDS)-0833, 2021).", "At Ir the calculation gives a contact hyperfine field of −108.0 T, counted as positive along the crystal's net spin moment.", "By Löwdin's projections in the DFT code, Ir's d orbitals hold 8.12 electrons, and dxy + dx²−y² − (dxz + dyz)/2 − dz² is +0.07, with z along the axis of Vzz. These counts move charge from anions to cations, so they compare only between sites with like neighbours, and to about 0.03 electron. A positive imbalance makes Vzz more positive, but uneven p orbitals, which aren't counted, often outweigh it.", "The isomer shift is against Ir metal, from the density at the nucleus by a straight line that is fitted to the measured shifts of 7 sites. So few sites make the known error itself unsure, and five of them are complex ions, which we calculated in salts of our own choice."]}, "run_times": {"this_property": ["r²SCAN single point with electric field gradients (16 atoms, 968 k-points, spin-polarised): 86 s on 16 vCPUs (Intel Xeon).", "r²SCAN single point with electric field gradients on a coarser k-mesh as a check (16 atoms, 500 k-points, spin-polarised): 57 s on 16 vCPUs (Intel Xeon).", "r²SCAN single point (16 atoms, 1,024 k-points, spin-polarised): 2.5 min on 16 vCPUs (Intel Xeon).", "Together these used 77 vCPU-minutes."]}}